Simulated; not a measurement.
{"formula": "Ag6Au", "space_group": "R-3m", "property": "vacancy", "of": {"defect": "Ag vacancy", "site": ["Ag", "6c", 0, 0, 0.4289], "charge": 0}, "method": {"name": "r²SCAN supercell, relaxed in a fixed cell", "program": "dft", "known_error": "In 25 pure metals the vacancy's energy was 0.3 eV from the measured one on average and up to 1.1 eV off; no alloy or metallic compound was checked, and of magnetic compounds only two oxides, whose O vacancies were 0.3 and 0.9 eV too high."}, "notes": ["It is in a supercell of 49 atoms that repeats every 9.7 Å.", "In the compound the chemical potential of Ag is at most its element's, and wherever it is lower, the vacancy costs less by as much.", "An element's sites are numbered in the order in which the structure lists them.", "The values leave out spin–orbit coupling."], "structure": {"cell": {"a": 4.621, "c": 19.82}, "sites": [["Ag", "6c", 0, 0, 0.1425], ["Ag", "6c", 0, 0, 0.2853], ["Ag", "6c", 0, 0, 0.4289], ["Au", "3a", 0, 0, 0]], "relaxed_in": "r²SCAN", "starting_structure": "a calculated one from the Alexandria database"}, "values": {"formation_energy_with_its_atom_put_in_its_element_eV": 0.45, "the_same_with_no_atom_moved_eV": 0.77, "element_as": "fcc Ag (space group Fm-3m)", "change_of_net_moment_muB": 0.0}, "ground_state": {"method": "r²SCAN", "program": "dft", "energy_above_hull_meV_per_atom": 35, "magnetic_order": "none"}, "notes_on_the_results": {"notes": ["Of the sites that DFT relaxed, the cheapest is Ag3.", "Relaxing moves the nearest atoms: 11 Ag by between 0.41 Å inwards and 0.12 Å outwards; 3 Au by 0.12 Å outwards on average.", "A learned potential (PET-OMat) gave DFT its first guesses. It also pushed the atoms around this vacancy to look for other minima, and the lowest that it reached in that way led DFT to the same energy as another starting structure. From the undistorted crystal, DFT reached the same energy. Also relaxed: Ag2, 0.03 eV higher (its largest move is Ag's 0.57 Å); Ag1, 0.07 eV higher (its largest move is Ag's 0.34 Å)."]}, "run_times": {"this_property": ["The learned potential PET-OMat, relaxations of a supercell with a vacancy (48 atoms, 3 defect positions): 46 s on 16 vCPUs (AMD EPYC).", "r²SCAN relaxation in a fixed cell, 8 runs (3×3×3 k-mesh): from 5.4 min (48 atoms, 4 steps) to 12 min (48 atoms, 9 steps) on 16 vCPUs, summing to 54 min.", "r²SCAN single point, 20 runs (48 atoms): from 60 s (3×3×3 k-mesh) to 8.3 min (175 k-points) on 16 vCPUs, summing to 80 min.", "r²SCAN single point, 2 runs (7 atoms): 8 s (189 k-points) and 44 s (1,225 k-points) on 4 vCPUs (Intel Xeon).", "Together these used 36 vCPU-hours.", "Its runs, timed or not, include those on the perfect crystal, but not any shared ones behind its element's energy."]}}